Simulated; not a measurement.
{"title": "On bare α-MoO₃(010), CH₃COCl hands one Cl to one Mo atom, while the rest of it bonds to an O atom", "sort": "barrier of a ligand's transfer to an oxide", "process": "A model of a step in thermal atomic layer etching. Materials and reagents are varied systematically, so this pair needn't be a known or workable etch.", "equation": "O* + CH₃COCl → O–CO(CH₃)* + Cl*", "notation": "A star marks what is bound to the surface. Each gas is the one written molecule, though some would condense or form dimers, as those of Al and Ga do strongly.", "surface": "bare α-MoO₃(010). The reacting atom is one of the top Mo atoms, chosen for its low coordination. It starts with 6 O as neighbours. Only paths that hand the ligand to that atom were searched.", "series": [{"series": "On oxides, CH₃COCl hands one Cl to a metal atom, while the rest of it bonds to an O atom", "what_changes": "the surface", "here": "bare α-MoO₃(010)"}, {"series": "On bare α-MoO₃(010), a reagent hands one Cl to one Mo atom, while the rest of it bonds to an O atom", "what_changes": "the reagent", "here": "CH₃COCl"}, {"series": "On bare α-MoO₃(010), a compound of C hands one Cl to one Mo atom, while the rest of it bonds to an O atom", "what_changes": "the ligands that stay", "here": "CH₃COCl"}], "method": {"slab": "The slab was cut from the bulk crystal, with one double layer of octahedra, of which the lower Mo and two in three of their O are held. For this record DFT relaxed all but the 27 held atoms of the slab's 72 (Mo₁₈O₅₄), in a periodic cell of 11.04 by 11.71 Å at 90° (1.29 nm²) that is 25 Å high.", "dft": "Plane-wave PAW DFT, with a cutoff of 540 eV (around which the plane waves fade out), the Γ point alone, Gaussian smearing of 0.02 eV and a dipole correction. Each gas is one molecule in a box, at the same cutoff. Structures were converged on r²SCAN+rVV10's own forces, to 0.03 eV/Å unless a doubt says otherwise, by our optimiser, in which a learned potential only chooses the next point. Each energy is then a single point with a search for lower electronic states, magnetic ones included. The values in HSE06-D3(BJ), rev-vdW-DF2, RPBE and ωB97M-V are such single points on r²SCAN+rVV10's structures, and not those methods' own minima or saddles. RPBE has no dispersion term, so can put a state that dispersion binds, as it does a large adsorbed molecule, far too high.", "search": "Paths were searched with the potential PET-MAD (PET-MAD-S 1.6, learned from r²SCAN without spin), with D3(BJ) added. From 8 choices of reacting atoms it relaxed 224 poses with the bonds half made, tried to climb from 32 of them to saddles, and drove the bonds from 20 other starts, and found 17 paths, repeats included. The choices were of these sorts: C goes to a terminal O of the same Mo atom; C goes to a bridging O of the same Mo atom; C goes to a terminal O that isn't bonded to that Mo atom; C goes to a bridging O that isn't bonded to that Mo atom. One of the lowest paths was then tried in DFT. Each saddle has a negative curvature in DFT, and was followed down on both sides. A lower path, or another reaction altogether, may exist. Any barrier between the gas and the path's start wasn't searched for in DFT.", "zero_point_terms": "They are harmonic, from the vibrations of 14 atoms at and around the reacting bonds, with all the others held.", "warnings": "The optimiser's points go through the program's interface for dynamics, which can warn of a trajectory's energy whenever the search jumps to an unrelated structure. A real change of electronic state at a given structure shows against its single point, and is then listed as a doubt."}, "known_errors": ["This sort of step hasn't been checked against measurements on surfaces.", "A search with twice the effort and another seed led DFT to a highest saddle or a product over 0.1 eV lower in 8 of 28 repeated cases (by up to 1.19 eV), and to another sort of outcome in 3. On bare oxides alone, it found a lower one in 4 of 7. A finer k-mesh changed 14 cases' energies by 0.003 eV on average (0.4% of their mean size), and by at most 0.01.", "Molecules and crystals passed our check of the changes between like cases, against measured or tabulated enthalpies, which include the vibrations that these energies lack. r²SCAN+rVV10's mean errors, with their shares of the enthalpies' mean size, were 0.17 eV (5%) for 19 sublimations of halides, 0.10 eV (9%) for 13 gaseous dimers and adducts, 0.31 eV (33%) for 9 gas reactions that each exchange two to four F for Cl (half of it from InF₃ alone) and 0.33 eV (35%) for 4 reactions that form gaseous acetylacetonates. In the first two groups its values mostly lie above the enthalpies. On r²SCAN+rVV10's structures the four shares were 4, 8, 50 and 52% in HSE06-D3(BJ); 11, 10, 39 and 46% in rev-vdW-DF2; 43, 42, 41 and 53% in RPBE; 4, 5, 35 and 24% in ωB97M-V.", "Energies are electronic ones, extrapolated to no smearing, with no zero-point, thermal or entropy terms and no spin–orbit coupling. They hold for this slab and coverage, and the slab's size wasn't varied for this case.", "Products in which the halogen has also taken the site of one of the surface's O weren't sought, so the series leave out the few that turned up. "], "doubts": ["The face's indices are those of the setting Pbnm. The slab is one sheet, which is too thin for a step that removes Mo."], "reacting_bonds": {"site_and_mechanism": "C goes to a terminal O of the same Mo atom", "bonds_to_form": ["Cl75–Mo55", "C73–O64"], "bonds_to_break": ["C73–Cl75"], "bonds_free_to_break_or_stay": ["O64–Mo55"]}, "outcome": "One saddle was found on the path.", "values": [{"quantity": "barrier", "definition": "The energy of the saddle less that of intermediate 1.", "eV": {"r²SCAN+rVV10": 1.29, "HSE06-D3(BJ)": 1.49, "rev-vdW-DF2": 1.25, "RPBE": 1.72, "ωB97M-V": 1.61}, "agreement": "The slab's 4 methods with dispersion span 0.36 eV, or 28% of r²SCAN+rVV10's value.", "zero_point_term_to_add_eV": {"r²SCAN+rVV10": -0.02}}, {"quantity": "saddle's energy from the gas", "definition": "The energy of the saddle less that of the reactants apart. It's negative where the saddle lies below the gas's level.", "eV": {"r²SCAN+rVV10": 0.88, "HSE06-D3(BJ)": 1.14, "rev-vdW-DF2": 0.96, "RPBE": 2.01, "ωB97M-V": 1.2}, "agreement": "The slab's 4 methods with dispersion agree on the sign, and span 0.32 eV, or 36% of r²SCAN+rVV10's value. RPBE, without dispersion, has the same sign as r²SCAN+rVV10.", "zero_point_term_to_add_eV": {"r²SCAN+rVV10": 0.01}}, {"quantity": "reverse barrier", "definition": "The energy of the saddle less that of the path's end.", "eV": {"r²SCAN+rVV10": 0.66, "HSE06-D3(BJ)": 0.65, "rev-vdW-DF2": 0.57, "RPBE": 0.43, "ωB97M-V": 0.68}, "agreement": "The slab's 4 methods with dispersion span 0.11 eV, or 17% of r²SCAN+rVV10's value.", "zero_point_term_to_add_eV": {"r²SCAN+rVV10": -0.05}}, {"quantity": "largest rise", "definition": "Each method's own largest rise from one state to a later one, between the reactants and the products, among the states that it calculated. In r²SCAN+rVV10 it's from intermediate 1 to the saddle.", "eV": {"r²SCAN+rVV10": 1.29, "HSE06-D3(BJ)": 1.49, "rev-vdW-DF2": 1.25, "RPBE": 2.01, "ωB97M-V": 1.61}, "agreement": "The slab's 4 methods with dispersion span 0.36 eV, or 28% of r²SCAN+rVV10's value.", "zero_point_term_to_add_eV": {"r²SCAN+rVV10": -0.02}}, {"quantity": "adsorption energy", "definition": "The energy of intermediate 1 less that of the reactants apart. It's negative where the gas binds, before it reacts. Only places near the reacting sites were searched.", "eV": {"r²SCAN+rVV10": -0.41, "HSE06-D3(BJ)": -0.35, "rev-vdW-DF2": -0.29, "RPBE": 0.29, "ωB97M-V": -0.41}, "agreement": "The slab's 4 methods with dispersion agree on the sign, and span 0.12 eV, or 29% of r²SCAN+rVV10's value. RPBE, without dispersion, has the opposite sign to r²SCAN+rVV10.", "zero_point_term_to_add_eV": {"r²SCAN+rVV10": 0.03}}, {"quantity": "reaction energy", "definition": "The energy of the path's end less that of the reactants apart. It's negative where the step releases energy. The product is the minimum in which this path ends, and may not be the lowest.", "eV": {"r²SCAN+rVV10": 0.22, "HSE06-D3(BJ)": 0.49, "rev-vdW-DF2": 0.38, "RPBE": 1.58, "ωB97M-V": 0.52}, "agreement": "The slab's 4 methods with dispersion agree on the sign, and span 0.30 eV, or 136% of r²SCAN+rVV10's value. RPBE, without dispersion, has the same sign as r²SCAN+rVV10.", "zero_point_term_to_add_eV": {"r²SCAN+rVV10": 0.06}}], "rate_constants": {"about": "log₁₀ of rates in s⁻¹ over one saddle at one site, by harmonic transition-state theory. Each takes its method's energies, and r²SCAN+rVV10's quantum vibrations of the atoms that the zero-point terms cover, with those under 50 cm⁻¹ raised to that. The spread is that of the methods with dispersion. It isn't the whole error, since tunnelling, other paths, anharmonic motion and the other atoms' entropy are left out. None is given where a barrier is too low for the theory, or from a molecule that the method binds by under 3kT. They haven't been checked against measurements, and aren't rates of growth or etching.", "tables": [{"of": "From the gas over the saddle. It's for a free site and an ideal gas at 1 Torr, and holds while adsorbed molecules mostly desorb again. None is given where they would mostly fill the site.", "rates": [{"celsius": 150, "log10_per_second": {"r²SCAN+rVV10": -10.6, "HSE06-D3(BJ)": -13.6, "rev-vdW-DF2": -11.5, "RPBE": -24.1, "ωB97M-V": -14.4}, "spread_in_decades": 3.8}, {"celsius": 250, "log10_per_second": {"r²SCAN+rVV10": -8.4, "HSE06-D3(BJ)": -10.9, "rev-vdW-DF2": -9.1, "RPBE": -19.3, "ωB97M-V": -11.5}, "spread_in_decades": 3.1}, {"celsius": 350, "log10_per_second": {"r²SCAN+rVV10": -6.9, "HSE06-D3(BJ)": -9.0, "rev-vdW-DF2": -7.5, "RPBE": -16.1, "ωB97M-V": -9.5}, "spread_in_decades": 2.6}]}, {"of": "From intermediate 1 over the saddle. The molecule can desorb instead, so this doesn't rank gases by how readily they react.", "rates": [{"celsius": 150, "log10_per_second": {"r²SCAN+rVV10": -3.1, "HSE06-D3(BJ)": -5.4, "rev-vdW-DF2": -2.6, "RPBE": null, "ωB97M-V": -6.9}, "spread_in_decades": 4.3}, {"celsius": 250, "log10_per_second": {"r²SCAN+rVV10": -0.2, "HSE06-D3(BJ)": -2.1, "rev-vdW-DF2": 0.2, "RPBE": null, "ωB97M-V": -3.3}, "spread_in_decades": 3.5}, {"celsius": 350, "log10_per_second": {"r²SCAN+rVV10": 1.8, "HSE06-D3(BJ)": 0.2, "rev-vdW-DF2": 2.1, "RPBE": null, "ωB97M-V": -0.8}, "spread_in_decades": 2.9}]}, {"of": "Backwards from the path's end over the saddle.", "rates": [{"celsius": 150, "log10_per_second": {"r²SCAN+rVV10": 5.6, "HSE06-D3(BJ)": 5.6, "rev-vdW-DF2": 6.5, "RPBE": 8.2, "ωB97M-V": 5.3}, "spread_in_decades": 1.2}, {"celsius": 250, "log10_per_second": {"r²SCAN+rVV10": 7.0, "HSE06-D3(BJ)": 7.1, "rev-vdW-DF2": 7.8, "RPBE": 9.2, "ωB97M-V": 6.8}, "spread_in_decades": 1.0}, {"celsius": 350, "log10_per_second": {"r²SCAN+rVV10": 8.0, "HSE06-D3(BJ)": 8.1, "rev-vdW-DF2": 8.7, "RPBE": 9.8, "ωB97M-V": 7.9}, "spread_in_decades": 0.8}]}]}, "notes": ["Where two minima follow each other on the path, the saddle between them wasn't located. They can differ in conformation or in bonding.", "A separate search over sites and conformers found no product of this equation alone that lies more than 0.05 eV below this path's.", "HSE06-D3(BJ)'s values are less sure, since the program warned of the surface before the step, intermediate 1, the saddle and the path's end (dispersion reference change).", "D3's coefficients for Mo switch near these structures, by a step of about 0.15 eV for each such atom, so HSE06-D3(BJ)'s values, and any that build on them, are less sure."], "states": {"about": "All of these are r²SCAN+rVV10's, unless a key names another method. An atom's number is its place in the cell, and a bonded neighbour is any atom within about 1.3 times the sum of the covalent radii, which at a saddle can be a mere contact. Energies count from the surface before the step, with any arriving gas far away. An imaginary wavenumber is from DFT's curvature along a direction that the optimiser's model gave, so its size is a lower limit. Stiff vibrations are the harmonic ones above 1300 cm⁻¹, of the atoms around the reacting bonds alone. A slab's gap and edges are those of the whole thin slab at its k-points, surface states and underside included, so they aren't the material's own. Where a molecule has no bound empty level, its LUMO is a state of its box. The dipole is the whole cell's, and is positive where its positive end is on top.", "in_order": [{"state": "the surface before the step", "is": "a minimum", "lengths_Å": {"O64–Mo55": 1.67}, "bonded_neighbours_Å": {"Mo55": "O64 1.67, O46 1.75, O37 1.93, O43 1.94, O48 2.18, O28 2.40", "O64": "Mo55 1.67"}, "bader_charges_e": {"Mo55": 2.8, "O64": -0.71}, "gap_eV": {"r²SCAN+rVV10": 2.68, "HSE06-D3(BJ)": 3.66}, "band_edges_from_the_vacuum_eV": {"r²SCAN+rVV10": {"highest_filled": -9.24, "lowest_empty": -6.57}, "HSE06-D3(BJ)": {"highest_filled": -9.99, "lowest_empty": -6.33}}, "dipole_e_Å": 0.03}, {"state": "the arriving gas", "is": "a molecule of C₂H₃OCl", "lengths_Å": {"C73–Cl75": 1.81}, "stiff_vibrations_per_cm": [1376, 1458, 1460, 1877, 3052, 3125, 3157], "bonded_neighbours_Å": {"C73": "O74 1.18, C76 1.49, Cl75 1.81", "Cl75": "C73 1.81"}, "bader_charges_e": {"C73": 1.24, "Cl75": -0.28}, "homo_lumo_gap_eV": {"r²SCAN+rVV10": 5.43, "HSE06-D3(BJ)": 6.7}}, {"state": "the path's start", "is": "a minimum", "energy_eV": -0.28, "lengths_Å": {"Cl75–Mo55": 4.35, "C73–O64": 2.93, "C73–Cl75": 1.83, "O64–Mo55": 1.67}}, {"state": "intermediate 1", "is": "a minimum", "energy_eV": -0.41, "lengths_Å": {"Cl75–Mo55": 4.71, "C73–O64": 3.3, "C73–Cl75": 1.79, "O64–Mo55": 1.66}, "stiff_vibrations_per_cm": [1376, 1450, 1461, 1838, 3049, 3123, 3164], "bonded_neighbours_Å": {"Mo55": "O64 1.66, O46 1.75, O43 1.94, O37 1.94, O48 2.20, O28 2.40", "O64": "Mo55 1.66", "C73": "O74 1.19, C76 1.49, Cl75 1.79", "Cl75": "C73 1.79"}, "bader_charges_e": {"Mo55": 2.8, "O64": -0.7, "C73": 1.22, "Cl75": -0.24, "sum over the atoms from the gas": 0.02}, "gap_eV": {"r²SCAN+rVV10": 1.57, "HSE06-D3(BJ)": 2.58}, "dipole_e_Å": 0.42}, {"state": "the saddle", "is": "a saddle", "energy_eV": 0.88, "lengths_Å": {"Cl75–Mo55": 2.67, "C73–O64": 1.91, "C73–Cl75": 2.35, "O64–Mo55": 1.74}, "angles_deg": {"C73–Cl75–Mo55": 78, "O64–Mo55–Cl75": 72, "Cl75–C73–O64": 78, "Mo55–O64–C73": 121}, "imaginary_wavenumber_per_cm": 259, "stiff_vibrations_per_cm": [1374, 1434, 1459, 2055, 3041, 3121, 3201], "bonded_neighbours_Å": {"Mo55": "O46 1.73, O64 1.74, O37 1.91, O43 2.07, O48 2.18, O28 2.43, Cl75 2.67", "O64": "Mo55 1.74", "C73": "O74 1.15, C76 1.47", "Cl75": "Mo55 2.67"}, "bader_charges_e": {"Mo55": 2.77, "O64": -0.81, "C73": 1.32, "Cl75": -0.48, "sum over the atoms from the gas": 0.09}, "gap_eV": {"r²SCAN+rVV10": 2.02, "HSE06-D3(BJ)": 2.89}, "dipole_e_Å": 0.8}, {"state": "the path's end", "is": "a minimum", "energy_eV": 0.22, "lengths_Å": {"Cl75–Mo55": 2.5, "C73–O64": 1.38, "C73–Cl75": 3.16, "O64–Mo55": 1.92}, "stiff_vibrations_per_cm": [1377, 1455, 1467, 1787, 3046, 3122, 3169], "bonded_neighbours_Å": {"Mo55": "O46 1.71, O37 1.89, O64 1.92, O43 2.05, O48 2.12, O28 2.27, Cl75 2.50", "O64": "C73 1.38, Mo55 1.92", "C73": "O74 1.20, O64 1.38, C76 1.49", "Cl75": "Mo55 2.50, Mo58 2.62"}, "bader_charges_e": {"Mo55": 2.79, "O64": -1.07, "C73": 1.6, "Cl75": -0.47, "sum over the atoms from the gas": 0.15}, "gap_eV": {"r²SCAN+rVV10": 1.59, "HSE06-D3(BJ)": 2.6}, "dipole_e_Å": 0.48, "other_bonds_since_the_reactants": "Mo58–Cl75 formed"}]}, "structures": {"about": "Positions in Å of the reacting groups and the atoms that hold them, with the vacuum along +z. The minima and saddles are r²SCAN+rVV10's. The slab is periodic in its plane, so two bonded atoms may be printed a cell apart.", "the path's start": "O28 0.92 0.00 8.19; O37 2.75 -0.01 10.05; O43 -0.92 -0.01 10.04; O46 0.91 2.02 10.35; O48 0.92 -1.89 10.29; Mo55 0.91 0.28 10.56; Mo58 4.60 0.27 10.56; O64 0.90 0.08 12.22; C73 1.89 0.91 14.84; O74 0.81 1.20 15.24; Cl75 2.89 2.15 13.95; C76 2.62 -0.37 14.98; H77 2.93 -0.73 14.00; H78 3.53 -0.21 15.56; H79 1.98 -1.10 15.47", "the saddle": "O28 0.93 0.01 8.24; O37 2.78 -0.06 10.13; O43 -0.94 0.00 9.92; O46 0.75 1.97 10.32; O48 0.92 -1.87 10.25; Mo55 0.97 0.28 10.65; Mo58 4.68 0.26 10.58; O64 0.23 -0.19 12.16; C73 0.29 0.95 13.68; O74 -0.44 1.83 13.55; Cl75 2.35 1.41 12.64; C76 0.72 -0.02 14.69; H77 1.43 -0.73 14.29; H78 1.18 0.54 15.51; H79 -0.18 -0.53 15.05", "the path's end": "O28 0.91 0.01 8.28; O37 2.76 -0.04 9.88; O43 -0.94 0.00 9.91; O46 0.86 1.93 10.40; O48 0.92 -1.88 10.36; Mo55 1.00 0.23 10.53; Mo58 4.69 0.27 10.74; O64 0.08 -0.09 12.19; C73 -0.40 0.79 13.13; O74 -0.55 1.96 12.88; Cl75 2.66 0.52 12.39; C76 -0.69 0.10 14.41; H77 0.26 -0.19 14.87; H78 -1.23 0.77 15.08; H79 -1.26 -0.80 14.23"}, "run_times": ["search for a molecule's low forms with the learned potential OrbMol-v2 (7 atoms): 15 s on 8 vCPUs (AMD EPYC).", "search for the step's paths with the learned potential PET-MAD and D3(BJ) (79 atoms): 2,928 s on 16 vCPUs (Intel Xeon).", "r²SCAN+rVV10 relaxation, with the learned potential PET-MAD choosing the steps, 10 runs (72 to 79 atoms): 47 to 769 s each on 16 vCPUs (AMD EPYC, Intel Xeon).", "r²SCAN+rVV10 single point, with a search for lower electronic states, 14 runs (72 to 79 atoms): 73 to 501 s each on 16 vCPUs (AMD EPYC, AMD EPYC 9755, Intel Xeon, Intel Xeon 6975P-C).", "r²SCAN+rVV10 relaxation of a molecule in the DFT code, with the learned potential PET-MAD choosing the steps (7 atoms): 32 s on 8 vCPUs (AMD EPYC).", "r²SCAN+rVV10 single point of a molecule in the DFT code, with a search for lower electronic states (7 atoms): 34 s on 8 vCPUs (AMD EPYC).", "r²SCAN+rVV10 search for saddles and their ends in the DFT code, with the learned potential PET-MAD choosing the steps (79 atoms): 8,403 s on 16 vCPUs (Intel Xeon).", "search for the lowest product with the learned potential PET-MAD and D3(BJ) (79 atoms): 568 s on 16 vCPUs (AMD EPYC).", "rev-vdW-DF2 single point of a molecule in the DFT code, with a search for lower electronic states (7 atoms): 28 s on 8 vCPUs (AMD EPYC).", "RPBE single point of a molecule in the DFT code, with a search for lower electronic states (7 atoms): 12 s on 8 vCPUs (AMD EPYC).", "HSE06-D3(BJ) single point of a molecule in the DFT code, with a search for lower electronic states (7 atoms): 30 s on 8 vCPUs (AMD EPYC).", "ωB97M-V single point of a molecule in the DFT code, with a search for lower electronic states (7 atoms): 135 s on 8 vCPUs (AMD EPYC).", "rev-vdW-DF2 single point, with a search for lower electronic states (72 atoms): 39 s on 16 vCPUs (AMD EPYC).", "RPBE single point, with a search for lower electronic states (72 atoms): 32 s on 16 vCPUs (AMD EPYC).", "HSE06-D3(BJ) single point, with a search for lower electronic states (72 atoms): 13 s on one H200.", "ωB97M-V single point, with a search for lower electronic states (72 atoms): 22 s on one H200.", "rev-vdW-DF2 single points on 3 structures in the DFT code, with a search for lower electronic states (79 atoms): 168 s on 16 vCPUs (Intel Xeon).", "RPBE single points on 3 structures in the DFT code, with a search for lower electronic states (79 atoms): 79 s on 16 vCPUs (AMD EPYC).", "HSE06-D3(BJ) single points on 3 structures in the DFT code, with a search for lower electronic states (79 atoms): 46 s on one H100.", "ωB97M-V single points on 3 structures in the DFT code, with a search for lower electronic states (79 atoms): 98 s on one H100.", "r²SCAN+rVV10 force constants by finite differences in the DFT code, 4 runs (72 to 79 atoms): 238 to 1,869 s each on 16 vCPUs (AMD EPYC, Intel Xeon).", "r²SCAN+rVV10 force constants by finite differences in the DFT code (7 atoms): 194 s on 8 vCPUs (AMD EPYC)."]}